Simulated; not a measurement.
{"reaction": "BiH3 → BiH + H2", "what": "Reductive elimination of H–H from bismuth trihydride, in the gas", "about": "Each species is calculated as one uncharged molecule in vacuum, in its lowest form found, whatever its form in a real solid, liquid or vapour. Molecules are chosen to fill series, and some have never been made.", "series": ["Reductive elimination of H–H from MH3, in the gas", "Reductive elimination of H–X from BiH2X, in the gas"], "method": {"program": "The DFT code, in Gaussian basis sets, with all electrons and scalar relativity (X2C).", "structures": "Shapes, conformers and spins were searched with the learned potential OrbMol-v2. The lowest few of each spin were then relaxed in PBE0-D3(BJ), which also gave the harmonic vibrations. That used x2c-TZVPPall on C and H, and the energies' basis on other atoms.", "energies": "Single points on those structures, each with a search for lower electronic states, in x2c-TZVPPall (quadruple zeta from K on) with added diffuse functions, and with no counterpoise correction. Open shells are unrestricted, and so is a singlet where that lowers it. Each species has the spin that is lowest in ωB97M-V, which is the main method. ωB97M(2) is a double hybrid.", "CCSD(T)": "On restricted Hartree–Fock orbitals, in x2c-TZVPPall, plus MP2's change on going to x2c-QZVPPall with added diffuse functions. Hf to Hg instead have cc-pwCVTZ-PP and cc-pwCVQZ-PP, with core potentials. The valence is correlated, with any shells just under it, and the rest is frozen. It isn't extrapolated to a complete basis.", "thermal_terms": "An ideal gas at 1 bar, of rigid rotors with PBE0-D3(BJ)'s unscaled harmonic vibrations. The entropy of modes under about 100 cm⁻¹ is damped by Grimme's formula. Only one conformer counts, so entropies and free energies of floppy molecules are rough. All the methods share these terms, and the spin–orbit shift.", "charges_and_bond_orders": "Intrinsic charges and spin populations come from the DFT code's own form of intrinsic atomic orbitals, and bond orders are Wiberg–Mayer indices in similar orbitals.", "spin_orbit_coupling": "Its shift is that of self-consistent two-component PBE0, in a triple-zeta basis with spin–orbit core potentials on heavy atoms. A light degenerate radical has its first-order lowering instead, and a free F, Cl or Br atom has its hydride's shift plus that lowering (an atom's from the DFT code's built-in PBE atom)."}, "check_against_measurements": "This reaction counts as unchecked, as the check had too few cases like it. On 16 measured enthalpies of reductive elimination (of H2, CH4, SiH4 or a halogen, mostly from groups 13 and 14), ωB97M-V is off by a mean of 11 kJ/mol (3.7%), and passes the marks that were set beforehand.", "check_of_the_search": "Of 139 random reactions that were searched again, with 2.5 times the effort and other random starts, 0 of 263 species and 2 of 32 saddles came out over 4 kJ/mol lower. The largest fall in a barrier was 41 kJ/mol (13%). The reaction enthalpies moved by a mean of 0.1 kJ/mol (0.04%). That leaves out 1 whose repeat hadn't ended.", "doubts": ["BiH has a degenerate ground state, whose spin–orbit lowering (about 30 kJ/mol to first order) is treated only roughly, and may be missed in part or wholly. Every method shares that error."], "products_less_reactants": {"enthalpy_at_298_K_kJ_per_mol": {"ωB97M-V": 17.0, "PBE0-D3(BJ)": 23.9, "r²SCAN-D4": 13.6, "ωB97M(2)": 17.3, "CCSD(T)": 14.2}, "agreement": "The 5 values agree on its sign. They span 10 kJ/mol, or 61% of ωB97M-V's.", "its_parts_kJ_per_mol": {"ωB97M-V electronic energy": 63.9, "spin–orbit shift": -44.1, "PBE0-D3(BJ) zero-point energy": -9.6, "heating to 298 K": 6.7}, "PBE0-D3(BJ)_entropy_at_298_K_J_per_mol_K": 104, "ωB97M-V_Gibbs_energy_at_1_bar_kJ_per_mol": {"298 K": -14, "500 K": -36, "700 K": -58}, "D3(BJ)_dispersion's_part_of_PBE0's_value_kJ_per_mol": 2.4}, "barrier": {"path": "One step, in the reactant's spin, in which a hydrogen moves from the centre to the ligand, which leaves. No other mechanism was searched, and one may be faster. No saddle in the product's spin was searched, nor the crossing to it, so the real rate may be higher or lower by powers of ten.", "search": "It's the lowest found in 16 tries with the learned potential OrbMol-v2, refined in PBE0-D3(BJ). It was followed downhill to both sides in PBE0-D3(BJ) too.", "check_against_measurements": "This reaction counts as unchecked, as the check had too few cases like it. A check on 9 measured activation energies (of β-hydride elimination from alkyls of B, Al and Ga, and of the decay of SiH4, Si2H6 and GeH4) missed its marks, as only 5 gave a saddle in PBE0. With ωB97M-V added for such saddles, 9 of the same cases give one, and ωB97M-V is off by a mean of 10 kJ/mol (6.3%), and most on Si2H6, whose saddle lies under its products. Its changes between like molecules are 83% off, and too few are clear for a verdict.", "notes": ["The saddle is a singlet, and leads to products of that spin or to their complex. Reaching the triplet product needs a change of spin, and a saddle in that spin may lie lower."], "from_the_separate_reactants_to_the_saddle_without_tunnelling": {"enthalpy_at_298_K_kJ_per_mol": {"ωB97M-V": 105.8, "PBE0-D3(BJ)": 104.3, "r²SCAN-D4": 104.0, "ωB97M(2)": 105.9, "CCSD(T)": 107.3}, "agreement": "The 5 values agree on its sign. They span 3 kJ/mol, or 3% of ωB97M-V's.", "its_parts_kJ_per_mol": {"ωB97M-V electronic energy": 123.4, "spin–orbit shift": -11.2, "PBE0-D3(BJ) zero-point energy": -6.2, "heating to 298 K": -0.2}, "PBE0-D3(BJ)_entropy_at_298_K_J_per_mol_K": 8, "ωB97M-V_Gibbs_energy_at_1_bar_kJ_per_mol": {"298 K": 103, "500 K": 102, "700 K": 101}, "D3(BJ)_dispersion's_part_of_PBE0's_value_kJ_per_mol": 0.0}, "saddle_in_PBE0-D3(BJ)": {"imaginary_wavenumber_cm⁻¹": 1036, "breaking": [{"bond": "Bi–H", "length_Å": 1.897, "order": 0.68}, {"bond": "Bi–H", "length_Å": 1.897, "order": 0.68}], "forming": [{"bond": "H–H", "length_Å": 1.054, "order": 0.32}], "moving_hydrogen's_intrinsic_charge_e": 0.02, "centre's_intrinsic_charge_e": 0.05, "atoms_Å": "Bi 0.000 0.000 0.000; H 1.631 -0.724 0.010; H 0.717 1.219 1.263; H 0.351 0.403 1.820"}}, "rates": {"method": "Transition-state theory for this one path, with no tunnelling or recrossing. It's capped where the step or its reverse would outrun the collisions of hard spheres 5 Å across. No saddle in the product's spin was searched, nor the crossing to it, so the real rate may be higher or lower by powers of ten. It's the forward rate alone, in the high-pressure limit, so a small molecule at a reactor's pressure can be far slower, and a surface far faster. The rates aren't checked against measurements, and an error of 10 kJ/mol changes one 8-fold at 300 °C. The methods share their entropies, whose error can be tenfold too, and isn't in the spread.", "200 °C": {"log10_of_the_rate_per_s": {"ωB97M-V": 1.7, "PBE0-D3(BJ)": 1.9, "r²SCAN-D4": 1.9, "ωB97M(2)": 1.7, "CCSD(T)": 1.6}, "spread_across_methods_in_powers_of_ten": 0.4, "in_ωB97M-V": {"set_by": "the saddle", "ΔH_kJ_per_mol": 105, "log10_of_the_prefactor_of_exp(−ΔH/RT)_per_s": 13.3}}, "300 °C": {"log10_of_the_rate_per_s": {"ωB97M-V": 3.8, "PBE0-D3(BJ)": 4.0, "r²SCAN-D4": 4.0, "ωB97M(2)": 3.8, "CCSD(T)": 3.7}, "spread_across_methods_in_powers_of_ten": 0.3, "in_ωB97M-V": {"set_by": "the saddle", "ΔH_kJ_per_mol": 105, "log10_of_the_prefactor_of_exp(−ΔH/RT)_per_s": 13.4}}, "400 °C": {"log10_of_the_rate_per_s": {"ωB97M-V": 5.3, "PBE0-D3(BJ)": 5.4, "r²SCAN-D4": 5.4, "ωB97M(2)": 5.3, "CCSD(T)": 5.2}, "spread_across_methods_in_powers_of_ten": 0.3, "in_ωB97M-V": {"set_by": "the saddle", "ΔH_kJ_per_mol": 104, "log10_of_the_prefactor_of_exp(−ΔH/RT)_per_s": 13.4}}}, "species": [{"species": "BiH3", "name": "bismuth trihydride", "formula": "H3Bi", "spin": "singlet", "starts_relaxed": {"by the learned potential": 16, "by DFT, until clearly higher": 3}, "in_PBE0-D3(BJ)": {"bonds_to_the_centre": [{"ligand": "H", "count": 3, "distances_Å": {"Bi–H": 1.785}, "bond_order": 0.99, "relaxed_force_constant_N_per_m": 199, "ligand's_intrinsic_charge_e": -0.1}], "angles_degrees": {"H–Bi–H": [90]}, "centre's_charge_e": {"intrinsic": 0.28, "Bader": 0.84}, "dipole_moment_D": 1.04, "highest_filled_level_eV": -7.7, "orbital_gap_eV": 7.14, "zero_point_energy_kJ_per_mol": 46.7, "entropy_at_298_K_J_per_mol_K": 241, "strongest_harmonic_infrared_bands_[cm⁻¹,km/mol]": [[755, 44], [775, 25], [1829, 207], [1839, 478]], "atoms_Å": "Bi 0.000 0.000 0.000; H 1.540 -0.833 -0.344; H 0.886 1.495 0.410; H 0.079 -0.530 1.702"}}, {"species": "BiH", "name": "bismuth monohydride", "formula": "HBi", "spin": "triplet", "⟨S²⟩_in_ωB97M-V": 2.005, "spins_tried": ["singlet", "triplet"], "starts_relaxed": {"by the learned potential": 18, "by DFT, until clearly higher": 2}, "in_PBE0-D3(BJ)": {"bonds_to_the_centre": [{"ligand": "H", "count": 1, "distances_Å": {"Bi–H": 1.792}, "bond_order": 0.99, "relaxed_force_constant_N_per_m": 194, "ligand's_intrinsic_charge_e": -0.09}], "centre's_charge_e": {"intrinsic": 0.09, "Bader": 0.29}, "centre's_intrinsic_spin_population": 2.06, "dipole_moment_D": 0.66, "highest_filled_level_eV": -6.15, "orbital_gap_eV": 3.42, "zero_point_energy_kJ_per_mol": 10.8, "entropy_at_298_K_J_per_mol_K": 214, "strongest_harmonic_infrared_bands_[cm⁻¹,km/mol]": [[1811, 232]], "atoms_Å": "Bi 0.000 0.000 0.000; H -0.210 0.771 1.604"}}, {"species": "H2", "name": "hydrogen", "formula": "H2", "smiles": "[H][H]", "spin": "singlet"}], "run_times": ["search over shapes, conformers and spins, with the learned potential OrbMol-v2, 3 runs (2 to 4 atoms): 10 to 15 s each on 4 vCPUs (AMD EPYC).", "PBE0-D3(BJ) relaxations and vibrations, in the DFT code, 3 runs (2 to 4 atoms): 3 to 52 s each on 4 vCPUs (AMD EPYC).", "single points in four functionals, with PBE0's charges and bond orders, in the DFT code, 4 runs (2 to 4 atoms): 10 to 58 s each on 4 vCPUs (AMD EPYC).", "PBE0 single points without and with spin–orbit coupling, in the DFT code, 4 runs (2 to 4 atoms): 3 to 9 s each on 4 vCPUs (AMD EPYC).", "CCSD(T) in a triple-zeta basis, and MP2 in a quadruple-zeta one, in the DFT code, 2 runs (4 atoms): 6 to 10 s each on 8 vCPUs (AMD EPYC).", "CCSD(T) in a triple-zeta basis, and MP2 in a quadruple-zeta one, in the DFT code, 2 runs (2 atoms): 3 to 8 s each on 4 vCPUs (AMD EPYC).", "search for the saddle point, with the learned potential OrbMol-v2 (4 atoms): 35 s on 4 vCPUs (AMD EPYC).", "PBE0-D3(BJ) saddle search and vibrations, in the DFT code (4 atoms): 105 s on 4 vCPUs (AMD EPYC)."]}